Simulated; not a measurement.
{"fragment": "I", "formula": "I", "covered_by": "Cl*, 8 in the cell, or 7.8 a nm²", "face": "IrAl(110)", "about": "Part of a network of reactions for the thermal atomic layer deposition of IrAl on itself. The slab was cut from the crystal at rev-vdW-DF2's lattice (a = 3.006 Å), and is 6.5 Å thick, with its lowest 50% of atoms held and Al and Ir outermost. In rev-vdW-DF2 it had the lowest surface energy, by only 1 to 3%, of 8 endings of 5 low-index faces that aren't polar, each in its smallest cell, at chemical potentials midway between those of the film's equilibria with its two neighbouring solids. In rev-vdW-DF2's tests of this slab with Cl, CO and an adatom, a finer k-mesh than the energies' moved an energy of adsorption by up to 0.04 eV (2.2%), a wider cell (where the site was the same) by 0.02 eV (1.0%), and more held layers by 0.08 eV (4.1%), where the percentages are of those energies' mean size.", "method": "Plane-wave PAW DFT in our DFT code. rev-vdW-DF2 made the structures and vibrations, from starts that learned potentials proposed, and r²SCAN+rVV10, optB88-vdW and RPBE are single points on those structures. optB88-vdW is close kin to rev-vdW-DF2, so their agreement shows little. RPBE has no dispersion, so it binds large fragments too weakly, to the slab and to each other. A star marks what is adsorbed. Energies are electronic, with no zero-point energy unless they say so. PET-MAD ran with D3 dispersion. The slab is Al32Ir32, with its lowest 32 atoms held, in a cell of 1.02 nm² by 22.5 Å, with a dipole correction. Its k-mesh is 2×2 shifted for structures and 3×3 for energies, which are extrapolated from a Gaussian smearing of 0.2 eV. Each energy had a search for lower electronic states. rev-vdW-DF2's also tested for a magnet, and the other methods have spin only where it found one. In a bond or a structure the slab's atoms are marked (s) and the layer's (l), and z is from the slab's highest atom under the layer alone. Atoms count as bonded within 1.22 times the sum of their covalent radii plus 0.1 Å, and hollows of different stacking aren't told apart. Wavenumbers are with the slab held still, so by the reduced mass the stretch of a bond to one of its atoms is too low, by up to about half where that atom is much the lighter. The layer is held still too, so the stretch of a heavy atom's bond to one of its light atoms can be several times too low. The layer's copies are spectators, and whatever the equation names is added to them. Every structure has that same count, which stay whole on the slab but are arranged anew, and its energy is taken against the layer alone, as its own search arranged it, which needn't be the lowest way. What is added can squeeze the spectators into the rest of a small cell, which can cost more than on a wide face at this coverage. Only a metal atom that is added, bare or in a complex, may bond to spectators, and not if one of its ligands is their like. Any other bond to one counts as another species, and so as another step. Whether such a layer would form, or last at a process's temperature, isn't tested here.", "the_layer_alone_in_rev-vdW-DF2": {"copies_by_their_bonds": {"Cl to 2 Al and 1 Ir": 8}}, "known_errors": ["Against 9 binding energies of H, O and small molecules on Ru, Rh and Ir, derived from measurements, the mean absolute error was 0.33 eV (29% of the mean size) in rev-vdW-DF2, 0.49 (43%) in r²SCAN+rVV10, 0.33 (29%) in optB88-vdW and 0.29 (25%) in RPBE. In rev-vdW-DF2, all of them were too strong. RPBE's error is mostly that of NH₃ and two alkanes, which it binds too weakly or not at all. In rev-vdW-DF2, 7 differences between them of over 0.2 eV (0.61 on average) were 25% off, and 100% had the right sign. So rev-vdW-DF2 missed our pass mark (0.2 eV and 25%, with differences under 50% off and 85% right in sign). Trends between faces are barely tested. No measured case had a halogen, a precursor or a large ligand, or was on Mo or a compound.", "That check is of clean faces. Among spectators only two values were checked, water's binding among O on Ru and CO's barrier to burning among O on Rh (with 0.44 of a layer, against the measured 0.5), and the mean absolute error was 0.18 eV (20% of the mean size) in rev-vdW-DF2, 0.33 (37%) in r²SCAN+rVV10, 0.18 (21%) in optB88-vdW and 0.27 (30%) in RPBE. These are too few for a pass.", "A lower arrangement may exist. A fragment that is no step's reactant has seldom had such a start.", "Of 161 random states and tops on covered faces, a search twice as long from another seed found one lower by over 0.1 eV for 29 (18%), by 1.12 eV at most, and only a higher one for 25. It found one for 1 of the 2 that had none.", "In 14 random cases with no spin in the narrower cells, VASP's r²SCAN+rVV10 gave the saddles' heights over their two ends within 0.008 eV of this program's on average (1.0% of their mean size), and 0.04 eV at worst."], "search": "The learned potential PET-MAD relaxed 72 starts, and then 32 changes to the lowest. Some were set aside, as it bonded to a spectator (1 start). Another learned potential relaxed the lowest again. DFT relaxed 5 of the proposed structures.", "reaction": "I(g) → I*", "its_energy_eV": {"covered": {"rev-vdW-DF2": -1.37, "r²SCAN+rVV10": -1.5, "optB88-vdW": -1.36, "RPBE": -0.49, "range": "1.01 eV, 86% of their mean size (0.14 eV without RPBE)", "signs": "agree"}, "clean": {"rev-vdW-DF2": -2.93, "r²SCAN+rVV10": -3.08, "optB88-vdW": -2.84, "RPBE": -2.33}}, "rise_from_the_clean_face_eV": {"rev-vdW-DF2": 1.56, "r²SCAN+rVV10": 1.58, "optB88-vdW": 1.48, "RPBE": 1.84, "range": "0.36 eV, 22% of their mean size (0.10 eV without RPBE)", "signs": "agree"}, "in_rev-vdW-DF2": {"bonded": "I to 2 Al and 2 Ir", "bonded_on_the_clean_face": "I to 1 Al and 2 Ir", "bonds_to_the_slab_Å": {"I1–Ir(s)": [2.8, 2.82], "I1–Al(s)": [3.07, 3.17]}, "bader_charge_e": -0.1, "work_function_eV": {"the_layer_alone": 5.58, "with_it": 5.72}, "wavenumbers_cm-1": "69 76 118", "to_the_nearest_spectators_Å": ["I1–Cl(l) 3.44", "I1–Cl(l) 3.56", "I1–Cl(l) 3.64"], "structure_Å": "I1 0.00 0.00 1.98; Al(s) -1.85 1.36 -0.21; Al(s) 1.67 -1.24 -0.28; Ir(s) -0.87 -1.16 -0.42; Ir(s) 0.72 1.28 -0.42; Cl(l) 3.44 0.02 1.75; Cl(l) -3.52 0.38 1.66; Cl(l) -1.78 3.17 1.73"}, "run_times": ["a search for a fragment's layers with the learned potential PET-MAD (80 atoms): 2,032 s on 16 vCPUs (AMD EPYC).", "anneals by molecular dynamics, and relaxations with a learned potential, and not DFT (72 atoms): 93 s on one shared H100.", "relaxations with a learned potential, and not DFT, 2 runs (72 to 73 atoms): 1 to 2 s each on one shared H100.", "rev-vdW-DF2 relaxation of a slab in our DFT code, 9 runs (72 to 73 atoms): 50 to 127 s each on 16 vCPUs (AMD EPYC, Intel Xeon).", "rev-vdW-DF2 single point on a slab in our DFT code, with a search for lower electronic states, 4 runs (72 to 73 atoms): 19 to 539 s each on 16 vCPUs (AMD EPYC, Intel Xeon).", "a search for a fragment's poses with the learned potential PET-MAD (65 atoms): 29 s on 16 vCPUs (AMD EPYC).", "a search for a fragment's poses among spectators with the learned potential PET-MAD (73 atoms): 200 s on 16 vCPUs (Intel Xeon).", "r²SCAN+rVV10 single point on a slab in our DFT code, with a search for lower electronic states, 2 runs (72 to 73 atoms): 115 to 148 s each on 16 vCPUs (AMD EPYC).", "optB88-vdW single point on a slab in our DFT code, with a search for lower electronic states, 2 runs (72 to 73 atoms): 40 to 100 s each on 16 vCPUs (AMD EPYC, Intel Xeon).", "RPBE single point on a slab in our DFT code, with a search for lower electronic states, 2 runs (72 to 73 atoms): 35 to 43 s each on 16 vCPUs (AMD EPYC, Intel Xeon).", "rev-vdW-DF2 force constants of an adsorbate by finite differences in our DFT code (73 atoms): 62 s on 16 vCPUs (AMD EPYC)."]}